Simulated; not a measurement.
{"reaction": "PCl2(NCO) → PCl2 + NCO", "what": "Loss of NCO from dichloro(isocyanato)phosphine as a radical, in the gas", "ligands": {"NCO": "isocyanato"}, "about": "Each species is calculated as one uncharged molecule in vacuum, in its lowest form found, whatever its form in a real solid, liquid or vapour. Molecules are chosen to fill series, and some have never been made.", "series": ["Loss of NCO from MCl2(NCO) as a radical, in the gas", "Loss of X from PCl2X as a radical, in the gas", "Loss of NCO from P(NCO)Z2 as a radical, in the gas"], "method": {"program": "The DFT code, in Gaussian basis sets, with all electrons and scalar relativity (X2C).", "structures": "Shapes, conformers and spins were searched with the learned potential OrbMol-v2. The lowest few of each spin were then relaxed in PBE0-D3(BJ), which also gave the harmonic vibrations. That used x2c-TZVPPall on C and H, and the energies' basis on other atoms.", "energies": "Single points on those structures, each with a search for lower electronic states, in x2c-TZVPPall (quadruple zeta from K on) with added diffuse functions, and with no counterpoise correction. Open shells are unrestricted, and so is a singlet where that lowers it. Each species has the spin that is lowest in ωB97M-V, which is the main method. ωB97M(2) is a double hybrid.", "CCSD(T)": "On restricted Hartree–Fock orbitals, in x2c-TZVPPall, plus MP2's change on going to x2c-QZVPPall with added diffuse functions. Hf to Hg instead have cc-pwCVTZ-PP and cc-pwCVQZ-PP, with core potentials. The valence is correlated, with any shells just under it, and the rest is frozen. It isn't extrapolated to a complete basis.", "thermal_terms": "An ideal gas at 1 bar, of rigid rotors with PBE0-D3(BJ)'s unscaled harmonic vibrations. The entropy of modes under about 100 cm⁻¹ is damped by Grimme's formula. Only one conformer counts, so entropies and free energies of floppy molecules are rough. All the methods share these terms, and the spin–orbit shift.", "charges_and_bond_orders": "Intrinsic charges and spin populations come from the DFT code's own form of intrinsic atomic orbitals, and bond orders are Wiberg–Mayer indices in similar orbitals.", "spin_orbit_coupling": "Only degenerate radicals' first-order lowering is counted, from their PBE0 orbitals, or for a free atom from the DFT code's built-in PBE atom."}, "check_against_measurements": "This reaction counts as unchecked, as the check had too few cases like it. On 36 measured main-group bond enthalpies (nearly all to H, halogens or alkyls, and none of them to Ga or In), ωB97M-V is off by a mean of 10 kJ/mol (3.1%), and passes the marks that were set beforehand.", "check_of_the_search": "Of 139 random reactions that were searched again, with 2.5 times the effort and other random starts, 0 of 263 species and 2 of 32 saddles came out over 4 kJ/mol lower. The largest fall in a barrier was 41 kJ/mol (13%). The reaction enthalpies moved by a mean of 0.1 kJ/mol (0.04%). That leaves out 1 whose repeat hadn't ended.", "products_less_reactants": {"enthalpy_at_298_K_kJ_per_mol": {"ωB97M-V": 349.0, "PBE0-D3(BJ)": 343.2, "r²SCAN-D4": 332.7, "ωB97M(2)": 353.6, "CCSD(T)": 342.7}, "agreement": "The 5 values agree on its sign. They span 21 kJ/mol, or 6% of ωB97M-V's.", "its_parts_kJ_per_mol": {"ωB97M-V electronic energy": 358.9, "spin–orbit shift": -0.5, "PBE0-D3(BJ) zero-point energy": -11.3, "heating to 298 K": 2.0}, "PBE0-D3(BJ)_entropy_at_298_K_J_per_mol_K": 157, "ωB97M-V_Gibbs_energy_at_1_bar_kJ_per_mol": {"298 K": 302, "500 K": 269, "700 K": 236}, "D3(BJ)_dispersion's_part_of_PBE0's_value_kJ_per_mol": 7.9}, "the_broken_bond_in_PBE0-D3(BJ)": {"ligand": "NCO", "distances_Å": {"P–N": 1.681}, "bond_order": 0.87, "relaxed_force_constant_N_per_m": 337, "ligand's_intrinsic_charge_e": -0.35, "ligand's_Bader_charge_e": -0.74, "electronic_energy_to_part_the_unrelaxed_fragments_kJ_per_mol": 356, "their_relaxation_afterwards_kJ_per_mol": {"the rest": -1, "the ligand": -3}}, "ceilings_on_the_rate": {"method": "A rough ceiling, as no path was searched: the equilibrium constant, times the rate at which the two products would rejoin if every collision of hard spheres 5 Å across did so, and at most kT/h. A barrier to rejoining, a change of spin or the need to line up makes the real rate lower, perhaps by powers of ten. It's the forward rate alone, in the high-pressure limit, so a small molecule at a reactor's pressure can be far slower, and a surface far faster. The rates aren't checked against measurements, and an error of 10 kJ/mol changes one 8-fold at 300 °C. The methods share their entropies, whose error can be tenfold too, and isn't in the spread.", "200 °C": {"log10_of_the_rate_per_s": {"ωB97M-V": -20.3, "PBE0-D3(BJ)": -19.7, "r²SCAN-D4": -18.5, "ωB97M(2)": -20.9, "CCSD(T)": -19.6}, "spread_across_methods_in_powers_of_ten": 2.3, "in_ωB97M-V": {"set_by": "the products' parting", "ΔH_kJ_per_mol": 348, "log10_of_the_prefactor_of_exp(−ΔH/RT)_per_s": 18.1}}, "300 °C": {"log10_of_the_rate_per_s": {"ωB97M-V": -13.6, "PBE0-D3(BJ)": -13.1, "r²SCAN-D4": -12.1, "ωB97M(2)": -14.0, "CCSD(T)": -13.0}, "spread_across_methods_in_powers_of_ten": 1.9, "in_ωB97M-V": {"set_by": "the products' parting", "ΔH_kJ_per_mol": 347, "log10_of_the_prefactor_of_exp(−ΔH/RT)_per_s": 18.0}}, "400 °C": {"log10_of_the_rate_per_s": {"ωB97M-V": -8.9, "PBE0-D3(BJ)": -8.5, "r²SCAN-D4": -7.6, "ωB97M(2)": -9.3, "CCSD(T)": -8.4}, "spread_across_methods_in_powers_of_ten": 1.6, "in_ωB97M-V": {"set_by": "the products' parting", "ΔH_kJ_per_mol": 346, "log10_of_the_prefactor_of_exp(−ΔH/RT)_per_s": 18.0}}}, "species": [{"species": "PCl2(NCO)", "name": "dichloro(isocyanato)phosphine", "formula": "CCl2NOP", "spin": "singlet", "starts_relaxed": {"by the learned potential": 24, "by DFT, until clearly higher": 5}, "in_PBE0-D3(BJ)": {"bonds_to_the_centre": [{"ligand": "Cl", "count": 2, "distances_Å": {"P–Cl": 2.05}, "bond_order": 0.93, "relaxed_force_constant_N_per_m": 230, "ligand's_intrinsic_charge_e": -0.25}, {"ligand": "NCO", "count": 1, "distances_Å": {"P–N": 1.681}, "bond_order": 0.87, "relaxed_force_constant_N_per_m": 337, "ligand's_intrinsic_charge_e": -0.35}], "angles_degrees": {"Cl–P–Cl": [100], "Cl–P–N": [99]}, "centre's_charge_e": {"intrinsic": 0.85, "Bader": 1.86}, "dipole_moment_D": 0.62, "highest_filled_level_eV": -8.07, "orbital_gap_eV": 6.65, "zero_point_energy_kJ_per_mol": 45.7, "entropy_at_298_K_J_per_mol_K": 362, "strongest_harmonic_infrared_bands_[cm⁻¹,km/mol]": [[507, 148], [520, 108], [685, 96], [1477, 68], [2385, 1834]], "atoms_Å": "P 0.000 0.000 0.000; Cl 0.779 1.440 -1.233; Cl -1.974 0.050 -0.569; O 0.086 0.718 3.761; C 0.004 0.769 2.607; N -0.096 0.904 1.414"}}, {"species": "PCl2", "name": "phosphorus dichloride", "formula": "Cl2P", "spin": "doublet", "⟨S²⟩_in_ωB97M-V": 0.753, "starts_relaxed": {"by the learned potential": 8, "by DFT, until clearly higher": 3}, "in_PBE0-D3(BJ)": {"bonds_to_the_centre": [{"ligand": "Cl", "count": 2, "distances_Å": {"P–Cl": 2.034}, "bond_order": 1.05, "relaxed_force_constant_N_per_m": 269, "ligand's_intrinsic_charge_e": -0.21}], "angles_degrees": {"Cl–P–Cl": [102]}, "centre's_charge_e": {"intrinsic": 0.42, "Bader": 1.13}, "centre's_intrinsic_spin_population": 0.84, "dipole_moment_D": 0.57, "highest_filled_level_eV": -6.64, "orbital_gap_eV": 3.46, "zero_point_energy_kJ_per_mol": 7.6, "entropy_at_298_K_J_per_mol_K": 287, "strongest_harmonic_infrared_bands_[cm⁻¹,km/mol]": [[207, 1], [524, 145], [534, 38]], "atoms_Å": "P 0.000 0.000 0.000; Cl -0.631 -0.293 1.912; Cl 1.690 -1.129 -0.078"}}, {"species": "NCO", "name": "the neutral radical of the isocyanato ligand", "formula": "CNO", "smiles": "[N]=C=O", "spin": "doublet", "⟨S²⟩_in_ωB97M-V": 0.764}], "run_times": ["search over shapes, conformers and spins, with the learned potential OrbMol-v2, 3 runs (3 to 6 atoms): 10 to 28 s each on 4 vCPUs (AMD EPYC).", "PBE0-D3(BJ) relaxations and vibrations, in the DFT code, 3 runs (3 to 6 atoms): 29 to 272 s each on 4 vCPUs (AMD EPYC, Intel Xeon).", "single points in four functionals, with PBE0's charges and bond orders, in the DFT code, 3 runs (3 to 6 atoms): 11 to 44 s each on 4 vCPUs (AMD EPYC).", "CCSD(T) in a triple-zeta basis, and MP2 in a quadruple-zeta one, in the DFT code (6 atoms): 35 s on 8 vCPUs (AMD EPYC).", "CCSD(T) in a triple-zeta basis, and MP2 in a quadruple-zeta one, in the DFT code, 2 runs (3 atoms): 9 to 20 s each on 4 vCPUs (AMD EPYC).", "PBE0-D3(BJ) single points of the two unrelaxed fragments, in the DFT code (3 atoms): 10 s on 4 vCPUs (AMD EPYC)."]}